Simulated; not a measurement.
{"material": "amorphous As₂₀Se₈₀", "family": "infrared chalcogenide glasses", "design": {"base": "Se", "second": "As", "second_percent": 20, "third": null, "third_percent": 0, "fourth": null, "fourth_percent": 0}, "nominal_atomic_percent": {"As": 20.0, "Se": 80.0}, "method": "One cell of this glass, which learned potentials quenched from the melt and DFT then relaxed. One cell's values scatter about the glass's. The melts were cooled under a load, which was chosen to bring six trial glasses near their measured densities. So fast a quench leaves more disorder than a real glass has, and the composition may really crystallise or unmix. VASP then calculated the cells in r²SCAN+rVV10 at one k-point, without spin. A cell counts as relaxed if no force is over 0.15 eV/Å. A learned potential proposes how the ions follow a strain or a field, and directions in which it slides are pinned. That can leave one cell's modulus a fifth too high. The moduli are Voigt's averages, an upper bound. Neighbours are counted within 0.4 Å of the sum of their covalent radii but not across four-membered rings, and their means are over the atoms. The mean bond length averages each kind of bond's median. The formation energy is from the elements' crystals and molecules, whose runs had their own cutoff and k-meshes, with no correction. The electrons' responses are plain r²SCAN's. The spectrum is of independent electrons on a finer mesh, with the empty bands raised by HSE06's shift. Tauc's line is fitted where α is 100,000 to 400,000 per cm. The index is at 1550 nm, from that spectrum alone. The index leaves out the defects' absorption, below the Tauc gap or under 0.25 eV in r²SCAN. A nearly gapless cell's index can be a fifth from the others'.", "check_against_measurements": {"summary": "Against measurements on chalcogenide films and glasses, this method's mean error, and its root-mean-square error in a change, were: density 3% low and 4% (32 cases, and 1 with no value); Young's modulus 14% low and 20% (32 cases); index 7% high and 11% (18 cases); dielectric constant κ 4% high and 24% (8 cases, and 2 with no value); Tauc gap 22% low and 29% (27 cases). Over amorphous materials of all sorts, they were 1% high and 2% for 50 bond lengths, and 1% high and 13% for 53 coordination numbers. Between like materials the Tauc gap did no better than predicting no change. There were too few cases to judge dielectric constant κ. No formation energy or thermal conductivity was compared.", "properties": {"density": {"bar": "met", "least_change_taken_as_resolved": "10%"}, "Young's modulus": {"bar": "missed, with an error in a change of 20%, against a bar of 13% and 44% for predicting no change", "least_change_taken_as_resolved": "22%"}, "refractive index": {"bar": "missed, with an error in a change of 11%, against a bar of 3.5% and 22% for predicting no change", "least_change_taken_as_resolved": "13%"}, "mean bond length": {"bar": "missed, with an error in a change of 2.7% among films, against a bar of 2% and 22% for predicting no change", "least_change_taken_as_resolved": "4%"}, "mean coordination number": {"bar": "missed, with an error in a change of 13% (15% among films), against a bar of 10% and 69% for predicting no change", "least_change_taken_as_resolved": "17%"}}, "failed": {"Tauc gap, between like materials": "an error in a change of 29%, against a bar of 9% and 24% for predicting no change"}}, "atoms_in_the_cell": {"As": 20, "Se": 80}, "density_g_per_cm3": 4.258, "youngs_modulus_gpa": 12.219, "mean_coordination": 2.18, "mean_bond_length_angstrom": 2.396, "formation_energy_ev_per_atom": 0.031, "static_dielectric_constant": 9.715, "refractive_index": 2.74, "tauc_gap_ev": 1.454, "bulk_modulus_gpa": 10.334, "shear_modulus_gpa": 4.689, "electronic_dielectric_constant": 7.365, "hse06_gap_between_levels_at_gamma_ev": 1.745, "failures": [], "structure_from_the_learned_potential": {"cubic_cell_side_angstrom": 14.452, "positions_angstrom": {"As": [[8.81, 2.498, 3.168], [3.551, 3.611, 11.429], [11.864, 2.521, 4.542], [14.413, 1.895, 1.715], [8.621, 11.134, 5.005], [1.646, 8.695, 13.662], [10.143, 6.138, 3.69], [2.581, 11.363, 11.27], [8.447, 4.979, 7.895], [12.355, 1.028, 8.869], [7.476, 7.9, 6.027], [0.334, 3.9, 9.458], [0.317, 8.79, 7.133], [5.931, 12.077, 3.425], [13.395, 12.262, 7.076], [11.57, 7.152, 7.305], [6.64, 12.911, 10.507], [3.211, 5.034, 5.109], [0.074, 2.374, 12.727], [2.554, 5.634, 1.846]], "Se": [[10.147, 2.06, 8.628], [1.114, 10.79, 0.368], [13.53, 11.576, 9.403], [2.38, 7.617, 7.639], [12.537, 10.526, 4.13], [11.728, 11.295, 14.185], [13.552, 5.628, 2.676], [6.586, 0.754, 1.432], [10.926, 5.012, 8.16], [10.264, 9.632, 9.538], [7.218, 10.267, 6.769], [4.116, 8.511, 4.392], [1.978, 11.939, 7.717], [8.002, 7.323, 8.296], [1.607, 5.726, 12.452], [4.017, 6.567, 14.386], [5.428, 7.831, 1.346], [8.918, 1.151, 1.178], [14.13, 8.956, 12.349], [8.022, 13.053, 12.549], [3.874, 9.132, 6.666], [13.089, 3.519, 11.183], [5.378, 2.202, 10.676], [3.318, 9.201, 11.932], [4.367, 0.016, 5.302], [6.496, 9.858, 12.572], [4.236, 12.405, 12.707], [6.504, 6.396, 2.835], [13.802, 2.552, 7.68], [10.07, 11.108, 1.406], [5.198, 3.408, 4.046], [5.693, 1.916, 5.806], [12.06, 14.257, 11.999], [9.177, 0.538, 10.101], [2.05, 2.292, 10.109], [8.619, 10.8, 12.938], [3.802, 11.46, 9.151], [9.902, 1.162, 4.865], [4.821, 4.703, 8.138], [12.773, 2.372, 14.404], [1.435, 4.086, 3.991], [11.366, 11.599, 10.283], [1.63, 14.258, 7.783], [6.444, 2.244, 12.775], [3.839, 5.59, 10.052], [2.951, 3.732, 7.057], [7.975, 4.816, 5.601], [3.881, 3.733, 1.045], [9.615, 8.273, 4.915], [8.609, 6.089, 1.791], [7.016, 4.481, 12.943], [14.352, 0.126, 11.76], [14.192, 7.748, 5.002], [11.192, 12.213, 3.14], [11.832, 10.551, 6.36], [2.082, 0.434, 5.564], [3.78, 2.004, 2.651], [7.499, 13.316, 4.736], [6.284, 12.929, 1.172], [11.753, 14.014, 7.045], [10.499, 5.555, 13.155], [2.141, 9.088, 3.296], [8.377, 13.13, 8.826], [11.212, 7.997, 10.86], [7.436, 10.213, 3.113], [10.908, 3.545, 2.564], [3.447, 0.124, 13.097], [10.075, 7.842, 12.975], [11.734, 7.061, 2.036], [12.861, 5.924, 5.692], [13.968, 6.571, 11.957], [13.176, 0.806, 3.45], [0.452, 5.562, 0.625], [2.802, 14.247, 0.906], [0.483, 14.09, 0.988], [2.889, 10.882, 1.862], [6.466, 10.481, 10.307], [13.599, 7.425, 8.692], [11.766, 13.681, 14.226], [8.993, 4.629, 11.651]]}}, "structure_relaxed_by_dft": {"cubic_cell_side_angstrom": 14.499, "positions_angstrom": {"As": [[8.539, 2.337, 3.088], [3.46, 3.447, 11.565], [11.699, 2.447, 4.477], [14.378, 1.884, 1.722], [8.325, 11.367, 4.967], [1.793, 8.848, 13.796], [9.703, 6.22, 3.934], [2.581, 11.6, 11.44], [8.403, 5.148, 7.836], [12.269, 1.047, 8.857], [7.268, 8.156, 6.144], [0.297, 3.84, 9.462], [0.351, 8.812, 7.214], [5.763, 12.518, 3.048], [13.351, 12.156, 7.184], [11.757, 6.893, 6.687], [6.96, 12.815, 10.635], [3.23, 5.102, 5.09], [14.472, 2.323, 12.726], [3.175, 5.517, 1.623]], "Se": [[10.045, 2.009, 8.522], [1.116, 10.874, 0.503], [13.61, 11.504, 9.523], [2.414, 7.792, 7.928], [12.563, 10.679, 4.267], [11.926, 11.145, 14.404], [13.117, 5.522, 3.033], [6.71, 0.622, 0.417], [10.902, 4.949, 7.736], [10.451, 9.494, 9.629], [7.052, 10.515, 6.873], [4.026, 8.596, 4.58], [1.989, 12.051, 7.837], [8.088, 7.49, 8.314], [1.52, 5.78, 12.772], [4.52, 6.461, 14.234], [5.451, 8.063, 1.213], [8.883, 1.37, 0.919], [14.231, 9.071, 12.621], [8.504, 12.785, 12.555], [3.804, 9.328, 6.819], [13.072, 3.517, 11.166], [5.34, 2.135, 10.844], [3.37, 9.402, 12.016], [4.205, 0.101, 5.618], [6.709, 9.788, 12.617], [4.296, 12.493, 12.899], [6.251, 6.705, 2.932], [13.779, 2.567, 7.651], [10.147, 10.881, 1.442], [5.305, 3.379, 4.338], [5.515, 1.965, 6.244], [11.958, 14.173, 12.215], [9.266, 0.432, 10.053], [1.976, 2.196, 10.121], [8.931, 10.472, 12.906], [3.79, 11.838, 9.324], [9.776, 1.019, 4.744], [4.626, 4.778, 8.289], [12.774, 2.424, 14.436], [1.581, 4.149, 3.808], [11.468, 11.466, 10.462], [1.269, 14.3, 7.878], [6.609, 3.007, 12.602], [3.759, 5.536, 10.299], [2.733, 3.945, 7.103], [7.649, 5.005, 5.629], [4.508, 3.503, 1.168], [9.278, 8.518, 4.812], [8.285, 5.967, 1.993], [7.467, 4.994, 11.686], [14.212, 0.068, 11.781], [0.17, 7.852, 4.964], [11.054, 12.145, 3.203], [11.765, 10.451, 6.469], [1.91, 0.545, 5.721], [4.025, 1.958, 2.882], [7.166, 13.528, 4.741], [6.879, 12.841, 0.945], [11.727, 13.944, 7.122], [10.663, 5.435, 13.412], [2.162, 9.252, 3.346], [8.493, 13.05, 8.764], [11.405, 7.763, 10.838], [7.031, 10.438, 3.132], [10.547, 3.642, 2.696], [3.676, 0.209, 13.373], [10.275, 7.702, 12.992], [11.616, 7.208, 2.578], [13.633, 5.725, 5.418], [14.061, 6.714, 12.016], [12.876, 0.754, 3.201], [1.058, 5.109, 0.536], [2.859, 14.381, 1.072], [0.526, 14.189, 0.898], [2.858, 11.179, 2.029], [6.636, 10.411, 10.36], [13.527, 7.129, 8.337], [11.903, 13.535, 14.474], [9.723, 4.44, 11.496]]}}, "run_times": ["melt and quench on a learned NEP in LAMMPS, and an anneal on PET-MAD-S 1.6, 6 runs (100 atoms): 1,060 to 1,112 s each on 4 vCPUs (AMD EPYC).", "r²SCAN+rVV10 relaxation in VASP, 6 runs (100 atoms): 702 to 1,807 s each on 16 vCPUs (AMD EPYC).", "r²SCAN response to a field in VASP, 4 runs (100 atoms): 1,516 to 2,771 s each on 16 vCPUs (AMD EPYC).", "r²SCAN+rVV10 force constants in VASP, 4 runs (100 atoms): 641 to 797 s each on 16 vCPUs (AMD EPYC, Intel Xeon).", "r²SCAN+rVV10 elastic constants in VASP, 6 runs (100 atoms): 670 to 1,295 s each on 16 vCPUs (AMD EPYC, Intel Xeon).", "HSE06 levels in VASP, 4 runs (100 atoms): 217 to 262 s each on 16 vCPUs (AMD EPYC).", "r²SCAN optical spectrum in VASP, 4 runs (100 atoms): 428 to 888 s each on 16 vCPUs (AMD EPYC)."]}